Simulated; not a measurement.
{"fragment": "Cl2", "formula": "Cl2", "face": "CoSi₂(111)", "about": "Part of a network of reactions for the thermal atomic layer deposition of CoSi2 on itself. The slab was cut from the crystal at rev-vdW-DF2's lattice (a = 5.349 Å), and is 10.7 Å thick, with its lowest 50% of atoms held and Si outermost. In rev-vdW-DF2 it had the lowest surface energy of 18 endings of 9 low-index faces that aren't polar, each in its smallest cell, at chemical potentials midway between those of the film's equilibria with its two neighbouring solids. In rev-vdW-DF2's tests of this slab with Cl, CO and an adatom, a finer k-mesh than the energies' moved an energy of adsorption by up to 0.02 eV (1.6%), a wider cell (where the site was the same) by 0.01 eV (1.2%), and more held layers by 0.09 eV (7.5%), where the percentages are of those energies' mean size.", "method": "Plane-wave PAW DFT. rev-vdW-DF2 made the structures and vibrations, from starts that learned potentials proposed, and r²SCAN+rVV10, optB88-vdW and RPBE are single points on those structures. optB88-vdW is close kin to rev-vdW-DF2, so their agreement shows little, and RPBE has no dispersion, so it binds large fragments too weakly. A star marks what is adsorbed. Each fragment is alone in its cell on a clean face, where a film that grows is crowded and rough. Energies are electronic, with no zero-point energy unless they say so. The slab is Co36Si72, with its lowest 54 atoms held, in a cell of 1.12 nm² by 27.5 Å, with a dipole correction. Its k-mesh is 2×2 shifted for structures and 3×3 shifted for energies, which are extrapolated from a Gaussian smearing of 0.2 eV. Each energy had a search for lower electronic states. rev-vdW-DF2's also tested for a magnet, and the other methods have spin only where it found one. Free molecules and solids were relaxed in rev-vdW-DF2 too, in cells and meshes of their own, and each method has one cutoff for them and the slab. Atoms count as bonded within 1.22 times the sum of their covalent radii plus 0.1 Å, and hollows of different stacking aren't told apart. Wavenumbers are with the slab held still, so by the reduced mass the stretch of a bond to one of its atoms is too low, by up to about half where that atom is much the lighter.", "search": "The learned potential PET-MAD relaxed 40 starts, which were made by docking it at random sites. It then tried 16 changes to the lowest. Another learned potential relaxed 48 more starts. DFT relaxed 5 of the proposed structures.", "known_errors": ["Against 9 binding energies of H, O and small molecules on Ru, Rh and Ir, derived from measurements, the mean absolute error was 0.33 eV (29% of the mean size) in rev-vdW-DF2, 0.49 (43%) in r²SCAN+rVV10, 0.33 (29%) in optB88-vdW and 0.29 (25%) in RPBE. In rev-vdW-DF2, all of them were too strong. RPBE's error is mostly that of NH₃ and two alkanes, which it binds too weakly or not at all. In rev-vdW-DF2, 7 differences between them of over 0.2 eV (0.61 on average) were 25% off, and 100% had the right sign. So rev-vdW-DF2 missed our pass mark (0.2 eV and 25%, with differences under 50% off and 85% right in sign). Trends between faces are barely tested. No measured case had a halogen, a precursor or a large ligand, or was on Mo or a compound.", "A random 75 early fragments were searched again, about three times as hard and from another seed. In rev-vdW-DF2 that found a state over 0.1 eV lower (3% of a mean formation energy) in 6 of them, by at most 0.8 eV. The larger ones among them had had about 50 to 65 starts on PET-MAD, where later ones have 112."], "first_starts_that_became_something_else_on_PET-MAD": {"2 Cl*": 37}, "outcome": "No minimum was found in which it stays whole. In rev-vdW-DF2 the lowest of its starts relaxed to 2 Cl*.", "run_times": ["a search for a fragment's poses with the learned potential PET-MAD (110 atoms): 301 s on 16 vCPUs (AMD EPYC).", "relaxations with a learned potential, and not DFT (110 atoms): 5 s on one shared H100.", "rev-vdW-DF2 relaxation of a slab, 6 runs (108 to 110 atoms): 32 to 342 s each on 16 vCPUs (AMD EPYC).", "rev-vdW-DF2 single point on a slab, with a search for lower electronic states, 2 runs (108 atoms): 19 to 245 s each on 16 vCPUs (AMD EPYC).", "r²SCAN+rVV10 single point on a slab, with a search for lower electronic states (108 atoms): 115 s on 16 vCPUs (AMD EPYC).", "optB88-vdW single point on a slab, with a search for lower electronic states (108 atoms): 45 s on 16 vCPUs (AMD EPYC).", "RPBE single point on a slab, with a search for lower electronic states (108 atoms): 34 s on 16 vCPUs (AMD EPYC)."]}